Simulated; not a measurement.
{"formula": "BiCr2TiO8", "space_group": "Cmmm", "property": "Bader charges", "method": {"name": "r²SCAN+U (U = 1 eV on Cr and 1.4 eV on Ti), with Bader's analysis of the density", "program": "our DFT code", "known_error": "In our tests on over 100 crystals, our DFT code's and VASP's mean charges of an element differed by 0.01 e in the median, and by about 0.3 e at most, in perchlorates, where our DFT code's match a calculation with all the electrons."}, "notes": ["Sites are numbered by element in the order of the structure's list, and are given only where an element's atoms differ by 0.05 e or more.", "A Bader charge is not an oxidation state: in a salt it's usually smaller, and in an alloy it also counts how the atoms share the space.", "Our own script averages the atoms' charges, and gives any maximum of the density on a bond between two like atoms of a non-metal or metalloid to those atoms.", "Electrons between the atoms, as in an electride, count as an atom's unless the density has a maximum there.", "The values leave out spin–orbit coupling.", "The remaining notes are on the crystal's structure and ground state.", "r²SCAN+U can choose the wrong magnetic order, or give one to a crystal that really has none."], "caution": "The crystal's structure or ground state is in some doubt; see the notes after the results.", "values": {"mean_charges_e": {"Bi": 2.65, "Cr": 2.02, "Ti": 2.42, "O": -1.14}, "charges_of_unlike_sites_e": {"O1": -1.14, "O2": -1.1, "O3": -1.16}, "mean_basin_volumes_Å3": {"Bi": 12.3, "Cr": 7.4, "Ti": 6.8, "O": 12.1}}, "structure": {"cell": {"a": 6.483, "b": 6.516, "c": 6.18}, "sites": [["Bi", "2a", 0, 0, 0], ["Cr", "4l", 0, 0.5, 0.2622], ["Ti", "2d", 0, 0, 0.5], ["O", "4g", 0.3183, 0, 0], ["O", "4h", 0.3083, 0, 0.5], ["O", "8n", 0, 0.2017, 0.2672]], "relaxed_in": "r²SCAN+U (U = 1 eV on Cr and 1.4 eV on Ti)", "starting_structure": "a calculated one from the Alexandria database"}, "ground_state": {"method": "r²SCAN+U", "program": "our DFT code", "energy_above_hull_meV_per_atom": 112, "magnetic_order": "ferromagnetic"}, "notes_on_the_results": {"notes": ["The remaining notes are on the crystal's structure and ground state.", "The crystal comes out as a metal with its U, which suits insulators: a U favours moments, and an order of charges or orbitals that would open a gap can be missed."]}, "run_times": {"this_property": ["Our DFT code, r²SCAN+U single point with Bader charges (12 atoms, 768 k-points, spin-polarised): 38 s on 16 vCPUs (AMD EPYC)."]}}